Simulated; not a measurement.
{"subject": "A step of wet etching: the Si–O bond of Si(OSiH₃)(CH₃)₂–OSiH₃, attacked in water by H₃PO₄ with H₃O⁺, with 3 further water molecules", "context": "The cluster is a free molecule that stands for one site of a low-k organosilicate, with no lattice to hold it. The etchant is met in hot phosphoric acid. Clusters and etchants are crossed systematically, so this needn't be a workable etch, and one step's rate isn't a film's etch rate.", "cluster_smiles": "C[Si:1](C)(O[SiH3])[O:2][SiH3]", "etchant_smiles": "[OH:3]P(O)(O)=O.[OH3+]", "numbered_atoms": "1 is the centre, 2 leaves it, and 3 or an atom like it attacks. Protons on N, O, S and halogens are free to move, so the names are of the starting forms.", "total_charge": 1, "method": {"search": "A learned potential (OrbMol-v2), with a correction for the solvent that we fitted to DFT, searched at random for the complexes, intermediates and saddles, with protons passing directly or by way of the other molecules. It kept only paths on which the named etchant breaks the named bond, though a water may bind the centre too, and which leave the cluster's other bonds whole. So an attack by another of the molecules, on another bond or on a capping group may be faster. Most of that search ran on a quicker network that we taught to copy the potential, which then refined the lowest. All structures are closed shells, so no path by way of radicals, or of the solid's own electrons and holes, was searched.", "structures_and_vibrations": "B3LYP-D4 in PySCF, in a C-PCM continuum of water with SMD's radii (but at least 2 Å for metals), then converged the lowest candidates, followed each saddle downhill to both its ends by relaxations in short steps, and gave the vibrations, by differences of its forces. Its basis is def2-SVP on H to F, and def2-TZVP on heavier atoms without the main groups' f functions, with diffuse functions on N, chalcogens and halogens. Every structure, vibration and energy here is from DFT or beyond. ", "energies": "Final energies are single points by PySCF, in the def2-TZVPD basis with density fitting, in SMD's continuum of water at 25 °C, with SMD18's radii for Br and I and at least 2 Å for each metal. Elements past Kr have def2's scalar-relativistic core potentials, and there is no other relativity, no spin–orbit coupling and no counterpoise correction. The second continuum is C-PCM, with 1.2 times the van der Waals radii (1.32 Å for H, and at least 2.4 Å for metals) and no surface tensions. The values in a vacuum are on the same structures. There most ions with two or more negative charges don't bind their last electrons, which only the basis holds in. CCSD(T) is a composite estimate of its basis limit in a vacuum, with ωB97M-V's solvation energy added: Hartree–Fock in quadruple zeta, MP2's correlation extrapolated from triple and quadruple zeta (both by PySCF), and Psi4's DLPNO-CCSD(T) less its local MP2 in triple zeta, with its normal cut-offs, but for a tight one on pairs and looser ones on triples. The bases are jun-cc-pV(n+d)Z for H, B to F and Al to Cl, cc-pwCVnZ for the d block, and aug-cc-pwCVnZ less its highest diffuse shell for the heavier p block, with core potentials from Cu on. The d block's outer cores and the heavier p block's d shells are correlated, and other cores are frozen. On 14 small reactions of ours, the local approximation was 0.014 eV (0.6% of their mean size) from canonical CCSD(T) on average, and at most 0.04 eV (3%), and bound every complex a little too weakly.", "charges_and_bond_orders": "Charges, Wiberg's bond orders (both in intrinsic atomic orbitals) and frontier levels are ωB97M-V's in SMD. Atoms are numbered by their lines in that point's own structure, and angles are in degrees.", "free_energies": "A free energy adds to each method's energy the zero-point and thermal terms of a rigid rotor and harmonic oscillator, with Grimme's free-rotor entropy for soft modes, at 1 mol/L. Each state is the lowest arrangement that was found for it, with no symmetry number or entropy of conformers, so values are for one bond. Changes of conformer and of hydrogen bonds, the moves of protons away from an intermediate's centre or within the reactants' and products' complexes, and a metal's uptake of water are all taken to be fast.", "barriers_and_rates": "The barrier is the largest rise in free energy along the path, from the separate reactants, their complex, or any intermediate that is reached before that rise's top. B3LYP-D4, with estimated thermal terms, judges which minima off the path are so reached. But where such a minimum seemed deep enough to raise the barrier, and its way in lay within about 30 kJ/mol of that top, ωB97M-V at 25 °C settles it for all methods. Every method's barrier is along the path that is lowest by ωB97M-V, which needn't be its own lowest. Rates are Eyring's, with no tunnelling or recrossing. The continuum is that of pure water at 25 °C at every temperature, which is a rough stand-in for a hot or concentrated bath, and its own entropy is counted in the energy. Bringing molecules together costs a gas's entropy here, so a barrier from the separate reactants probably grows too fast with temperature, by roughly 15 kJ/mol in 100 K, and these rates give no reliable activation energy."}, "known_errors": "These calculations missed their check against measurements, in every method. On 31 measured rates of molecules in water, ωB97M-V's barriers are 13 kJ/mol (17%) off on average, which is over a hundredfold in rate. It orders 49 of 53 clearly different pairs of molecules' rates rightly, but its differences are about as far off as the measured ones are large. Against 19 etch rates of Si, Ge and their compounds, each taken as one site's barrier, it's 27 kJ/mol (30%) off, and orders only 16 of 21 clear pairs rightly, so it doesn't predict selectivities. Its 22 activation energies are 30 kJ/mol (51%) too low on average. No molecule tested an oxidation, fluoride's attack on Si, or any bond of Si or Ge but Si–O, and nothing tested HfO₂, ZrO₂, a low-k film or any III–V compound but AlN. For Si–O bonds, ωB97M-V's barriers are 13 kJ/mol (19%) too high on average for four methylsiloxanes with H₃O⁺ and OH⁻, but 30 (30%) too low against six etch rates of silica. In our own tests, three new searches in place of the one, with an earlier and less thorough way of following them up, moved 102 barriers by 4 kJ/mol (6%) on average, 13 of them by over 10, and by at most 26. Converging and vibrating the structures again in a triple-zeta basis on every atom moved 21 smaller cases' barriers by 1.2 kJ/mol (1.4%) on average, and by at most 4. The forces leave out the grid's response. Adding it, on a finer grid, moved 34 structures' free energies by 0.3 kJ/mol on average (0.4% of a typical barrier), and by at most 3.", "separate_reactants": {"about": "The zero of every level is the cluster alone at 1 mol/L, and the etchant together with its waters at 1 mol/L, each in the continuum. That leaves out the coming together of H₃PO₄ and H₃O⁺ from a dilute bath, whose free energy is +10 kJ/mol by ωB97M-V at 1 mol/L, from three waters round each. The etchant's waters are arranged as in a further search, for forms with fewer hydrogen bonds, whose softer vibrations lower the free energy. ", "cluster": {"centre": "Si2", "centre's_charge": 1.73, "centre's_neighbours": [{"atoms": "Si2–O6", "group": "O(Si), which leaves", "length_ang": 1.654, "bond_order": 0.71, "charge": -1.01, "hydrogen_bonds_accepted": 0}, {"atoms": "Si2–C1", "group": "CH₃", "length_ang": 1.85, "bond_order": 0.82, "charge": -0.93, "angle_from_the_leaving_atom": 108}, {"atoms": "Si2–C3", "group": "CH₃", "length_ang": 1.85, "bond_order": 0.82, "charge": -0.93, "angle_from_the_leaving_atom": 110}, {"atoms": "Si2–O4", "group": "O(Si)", "length_ang": 1.654, "bond_order": 0.71, "charge": -1.01, "hydrogen_bonds_accepted": 0, "angle_from_the_leaving_atom": 107}], "highest_filled_eV": -10.277, "lowest_empty_eV": 0.916}, "etchant_with_its_waters": {"molecules": "H₄PO₄⁺ + 4 H₂O", "highest_filled_eV": -12.009, "imaginary_modes_counted_as_real_per_cm": ["22i"]}}, "mechanism": "associative: the centre takes a new group, and the bond breaks afterwards", "lowest_path_found": [{"point": "the reactants' complex", "molecules": "Si₃C₂H₁₂O₂ + H₄PO₄⁺ + 4 H₂O", "free_energy_at_25_C_kJ_per_mol": {"ωB97M-V": 33.4, "PBE0-D3(BJ)": 25.7, "r²SCAN-D4": 28.4, "LC-ωPBE-D3(BJ)": 32.5, "ωB97M-V in C-PCM": 44.4}, "energy_without_thermal_terms_by_ωB97M-V_kJ_per_mol": -54.4, "centre": "Si2", "centre's_charge": 1.7, "centre's_neighbours": [{"atoms": "Si2–O6", "group": "O(Si), which leaves", "length_ang": 1.671, "bond_order": 0.69, "charge": -0.99, "hydrogen_bonds_accepted": 1}, {"atoms": "Si2–C1", "group": "CH₃", "length_ang": 1.85, "bond_order": 0.83, "charge": -0.93, "angle_from_the_leaving_atom": 109}, {"atoms": "Si2–C3", "group": "CH₃", "length_ang": 1.843, "bond_order": 0.85, "charge": -0.91, "angle_from_the_leaving_atom": 109}, {"atoms": "Si2–O4", "group": "O(Si)", "length_ang": 1.666, "bond_order": 0.7, "charge": -0.99, "hydrogen_bonds_accepted": 1, "angle_from_the_leaving_atom": 106}]}, {"point": "saddle 1", "what": "Between the two ends of its descents, Si2–O11 forms and H34 moves from O13 to O6.", "unstable_mode_per_cm": "309i", "that_mode_mostly_changes": ["O13–H34", "O6–H34"], "free_energy_at_25_C_kJ_per_mol": {"ωB97M-V": 86.6, "PBE0-D3(BJ)": 89.2, "r²SCAN-D4": 90.7, "LC-ωPBE-D3(BJ)": 87.9, "ωB97M-V in C-PCM": 101.1}, "energy_without_thermal_terms_by_ωB97M-V_kJ_per_mol": 3.7, "centre": "Si2", "centre's_charge": 1.67, "centre's_neighbours": [{"atoms": "Si2–O6", "group": "OH(Si), which leaves", "length_ang": 1.81, "bond_order": 0.48, "charge": -0.88, "hydrogen_bonds_accepted": 0}, {"atoms": "Si2–C1", "group": "CH₃", "length_ang": 1.854, "bond_order": 0.84, "charge": -0.89, "angle_from_the_leaving_atom": 96}, {"atoms": "Si2–C3", "group": "CH₃", "length_ang": 1.855, "bond_order": 0.84, "charge": -0.9, "angle_from_the_leaving_atom": 99}, {"atoms": "Si2–O4", "group": "O(Si)", "length_ang": 1.644, "bond_order": 0.73, "charge": -0.99, "hydrogen_bonds_accepted": 0, "angle_from_the_leaving_atom": 92}, {"atoms": "Si2–O11", "group": "O(P)", "length_ang": 2.341, "bond_order": 0.18, "charge": -0.99, "hydrogen_bonds_accepted": 0, "angle_from_the_leaving_atom": 172}], "other_changing_bonds": [{"atoms": "O6–H34", "length_ang": 1.149, "bond_order": 0.47}, {"atoms": "O13–H34", "length_ang": 1.277, "bond_order": 0.36}]}, {"point": "intermediate 1", "what": "an adduct", "molecules": "Si₃C₂H₁₆PO₆⁺ + 4 H₂O", "free_energy_at_25_C_kJ_per_mol": {"ωB97M-V": 76.3, "PBE0-D3(BJ)": 79.8, "r²SCAN-D4": 83.0, "LC-ωPBE-D3(BJ)": 77.4, "ωB97M-V in C-PCM": 87.3}, "energy_without_thermal_terms_by_ωB97M-V_kJ_per_mol": -9.8, "centre": "Si2", "centre's_charge": 1.65, "centre's_neighbours": [{"atoms": "Si2–O6", "group": "OH(Si), which leaves", "length_ang": 2.078, "bond_order": 0.28, "charge": -0.85, "hydrogen_bonds_accepted": 0}, {"atoms": "Si2–C1", "group": "CH₃", "length_ang": 1.862, "bond_order": 0.83, "charge": -0.89, "angle_from_the_leaving_atom": 87}, {"atoms": "Si2–C3", "group": "CH₃", "length_ang": 1.86, "bond_order": 0.84, "charge": -0.89, "angle_from_the_leaving_atom": 90}, {"atoms": "Si2–O4", "group": "O(Si)", "length_ang": 1.658, "bond_order": 0.71, "charge": -0.99, "hydrogen_bonds_accepted": 0, "angle_from_the_leaving_atom": 82}, {"atoms": "Si2–O11", "group": "O(P)", "length_ang": 1.854, "bond_order": 0.45, "charge": -0.95, "hydrogen_bonds_accepted": 0, "angle_from_the_leaving_atom": 172}]}, {"point": "saddle 2", "what": "Between the two ends of its descents, Si2–O6 breaks and H39 moves from O12 to O14.", "unstable_mode_per_cm": "43i", "that_mode_mostly_changes": ["Si2–O6"], "free_energy_at_25_C_kJ_per_mol": {"ωB97M-V": 77.5, "PBE0-D3(BJ)": 81.0, "r²SCAN-D4": 83.9, "LC-ωPBE-D3(BJ)": 79.2, "ωB97M-V in C-PCM": 89.1}, "energy_without_thermal_terms_by_ωB97M-V_kJ_per_mol": -8.7, "centre": "Si2", "centre's_charge": 1.66, "centre's_neighbours": [{"atoms": "Si2–O6", "group": "OH(Si), which leaves", "length_ang": 2.23, "bond_order": 0.21, "charge": -0.86, "hydrogen_bonds_accepted": 0}, {"atoms": "Si2–C1", "group": "CH₃", "length_ang": 1.859, "bond_order": 0.84, "charge": -0.89, "angle_from_the_leaving_atom": 84}, {"atoms": "Si2–C3", "group": "CH₃", "length_ang": 1.856, "bond_order": 0.84, "charge": -0.9, "angle_from_the_leaving_atom": 87}, {"atoms": "Si2–O4", "group": "O(Si)", "length_ang": 1.651, "bond_order": 0.72, "charge": -0.99, "hydrogen_bonds_accepted": 0, "angle_from_the_leaving_atom": 80}, {"atoms": "Si2–O11", "group": "O(P)", "length_ang": 1.811, "bond_order": 0.49, "charge": -0.95, "hydrogen_bonds_accepted": 0, "angle_from_the_leaving_atom": 173}], "other_changing_bonds": [{"atoms": "O12–H39", "length_ang": 1.074, "bond_order": 0.57}, {"atoms": "O14–H39", "length_ang": 1.4, "bond_order": 0.26}]}, {"point": "the products' complex", "molecules": "Si₂C₂H₁₁PO₅ + SiH₄O + H₃O⁺ + 3 H₂O", "free_energy_at_25_C_kJ_per_mol": {"ωB97M-V": 38.0, "PBE0-D3(BJ)": 30.1, "r²SCAN-D4": 36.5, "LC-ωPBE-D3(BJ)": 35.7, "ωB97M-V in C-PCM": 51.9}, "energy_without_thermal_terms_by_ωB97M-V_kJ_per_mol": -55.4, "centre": "Si2", "centre's_charge": 1.72, "centre's_neighbours": [{"atoms": "Si2–O6", "group": "OH(Si), which leaves", "length_ang": 3.842, "bond_order": 0, "charge": -0.89, "hydrogen_bonds_accepted": 1}, {"atoms": "Si2–C1", "group": "CH₃", "length_ang": 1.848, "bond_order": 0.83, "charge": -0.93}, {"atoms": "Si2–C3", "group": "CH₃", "length_ang": 1.84, "bond_order": 0.85, "charge": -0.91}, {"atoms": "Si2–O4", "group": "O(Si)", "length_ang": 1.637, "bond_order": 0.75, "charge": -1.0, "hydrogen_bonds_accepted": 0}, {"atoms": "Si2–O12", "group": "O(P)", "length_ang": 1.695, "bond_order": 0.63, "charge": -0.96, "hydrogen_bonds_accepted": 0}]}], "barrier": {"at_25_C_kJ_per_mol": {"ωB97M-V": 86.6, "PBE0-D3(BJ)": 89.2, "r²SCAN-D4": 90.7, "LC-ωPBE-D3(BJ)": 87.9, "ωB97M-V in C-PCM": 101.1}, "range_over_the_methods_kJ_per_mol": 14.5, "that_range_as_percent_of_ωB97M-V's_barrier": 17, "by_ωB97M-V_it_runs": "from the separate reactants to saddle 1", "its_parts_by_ωB97M-V_kJ_per_mol": {"energy_in_a_vacuum": 33.1, "the_continuum": -29.3, "zero_point_energy": 13.7, "thermal_enthalpy": -5.7, "minus_T_times_entropy": 74.9}, "the_same_rise_by_the_structures'_B3LYP-D4_kJ_per_mol": 92.3}, "rates": [{"celsius": 25, "barrier_by_ωB97M-V_kJ_per_mol": 86.6, "log10_of_the_rate_per_second_with_1_mol_per_L_of_etchant_with_its_parts_together": {"ωB97M-V": -2.4, "PBE0-D3(BJ)": -2.8, "r²SCAN-D4": -3.1, "LC-ωPBE-D3(BJ)": -2.6, "ωB97M-V in C-PCM": -4.9}}, {"celsius": 80, "barrier_by_ωB97M-V_kJ_per_mol": 99.5, "log10_of_the_rate_per_second_with_1_mol_per_L_of_etchant_with_its_parts_together": {"ωB97M-V": -1.8, "PBE0-D3(BJ)": -2.2, "r²SCAN-D4": -2.5, "LC-ωPBE-D3(BJ)": -2.0, "ωB97M-V in C-PCM": -4.0}}, {"celsius": 160, "barrier_by_ωB97M-V_kJ_per_mol": 117.8, "log10_of_the_rate_per_second_with_1_mol_per_L_of_etchant_with_its_parts_together": {"ωB97M-V": -1.3, "PBE0-D3(BJ)": -1.6, "r²SCAN-D4": -1.8, "LC-ωPBE-D3(BJ)": -1.4, "ωB97M-V in C-PCM": -3.0}}], "another_path": {"mechanism": "direct: no adduct of the new group was found to lie on the path", "points": ["the reactants' complex", {"point": "saddle 3", "what": "Between the two ends of its descents, Si2–O12 forms, Si2–O6 breaks and H35 moves from O14 to O6.", "unstable_mode_per_cm": "68i", "that_mode_mostly_changes": ["Si2–O12"], "free_energy_at_25_C_kJ_per_mol": {"ωB97M-V": 94.1, "PBE0-D3(BJ)": 99.1, "r²SCAN-D4": 102.3, "LC-ωPBE-D3(BJ)": 96.6, "ωB97M-V in C-PCM": 105.3}, "energy_without_thermal_terms_by_ωB97M-V_kJ_per_mol": 12.8, "centre": "Si2", "centre's_charge": 1.67, "centre's_neighbours": [{"atoms": "Si2–O6", "group": "OH(Si), which leaves", "length_ang": 1.813, "bond_order": 0.48, "charge": -0.84, "hydrogen_bonds_accepted": 0}, {"atoms": "Si2–C1", "group": "CH₃", "length_ang": 1.845, "bond_order": 0.86, "charge": -0.9, "angle_from_the_leaving_atom": 99}, {"atoms": "Si2–C3", "group": "CH₃", "length_ang": 1.846, "bond_order": 0.86, "charge": -0.89, "angle_from_the_leaving_atom": 99}, {"atoms": "Si2–O4", "group": "O(Si)", "length_ang": 1.654, "bond_order": 0.73, "charge": -0.98, "hydrogen_bonds_accepted": 1, "angle_from_the_leaving_atom": 92}, {"atoms": "Si2–O12", "group": "O(P)", "length_ang": 2.459, "bond_order": 0.15, "charge": -1.01, "hydrogen_bonds_accepted": 0, "angle_from_the_leaving_atom": 170}], "other_changing_bonds": [{"atoms": "O6–H35", "length_ang": 1.073, "bond_order": 0.56}, {"atoms": "O14–H35", "length_ang": 1.403, "bond_order": 0.26}], "other_imaginary_modes_counted_as_real_per_cm": ["14i"]}, "the products' complex"], "barrier_at_25_C_kJ_per_mol": {"ωB97M-V": 94.1, "PBE0-D3(BJ)": 99.1, "r²SCAN-D4": 102.3, "LC-ωPBE-D3(BJ)": 96.6, "ωB97M-V in C-PCM": 105.3}}, "net_reaction": {"about": "That bond's reaction with the neutral reagent, between separate molecules in the continuum with no explicit water, each at 1 mol/L but for water, which is pure. Against eight measured equilibria, ωB97M-V's net reactions are 28 kJ/mol (109%) too favourable for the four in which HF replaces a borate's OH, and 6 (47%) off on average for the rest.", "smiles": "C[Si](C)(O[SiH3])O[SiH3] + O=P(O)(O)O >> C[Si](C)(O[SiH3])OP(=O)(O)O + O[SiH3]", "free_energy_at_25_C_kJ_per_mol": {"ωB97M-V": 5.0, "PBE0-D3(BJ)": 5.4, "r²SCAN-D4": 7.0, "LC-ωPBE-D3(BJ)": 3.5, "CCSD(T)": 6.4, "ωB97M-V in C-PCM": 9.3}, "energy_without_thermal_terms_by_ωB97M-V_kJ_per_mol": -4.1}, "other_saddles_or_held_points": {"about": "These are the structures' own B3LYP-D4 energies, with no thermal terms, above the reactants' complex. None is on the paths above.", "list": [{"between": ["the reactants' complex", "a side reaction's product"], "is_a_saddle": true, "energy_kJ_per_mol": 89.7, "changing_bonds_ang": ["Si–O 1.90", "Si–O 1.96", "O–H 1.34", "O–H 1.11"]}]}, "starts_in_the_search": 9804, "series": ["Si–OSiH₃, with OSiH₃ or CH₃ on the centre, in which what changes is the number of CH₃ groups on the centre", "Si(OSiH₃)(CH₃)₂–OSiH₃ with each etchant"], "structures_ang": {"the separate cluster": ["C -1.572 1.628 0.412", "Si -0.654 0.031 0.231", "C -1.641 -1.465 0.690", "O -0.152 -0.156 -1.334", "Si 0.835 0.438 -2.504", "O 0.704 0.120 1.170", "Si 2.152 -0.590 1.481", "H -1.893 1.777 1.455", "H -0.937 2.481 0.121", "H -2.470 1.632 -0.228", "H -1.970 -1.404 1.740", "H -1.042 -2.383 0.568", "H -2.537 -1.551 0.054", "H 1.869 1.322 -1.912", "H 0.035 1.211 -3.486", "H 1.493 -0.697 -3.194", "H 2.874 -0.858 0.212", "H 1.954 -1.871 2.204", "H 2.950 0.334 2.321"], "the reactants' complex": ["C -2.396 3.040 1.048", "Si -0.986 1.950 0.555", "C 0.657 2.781 0.490", "O -0.879 0.668 1.614", "Si -1.815 -0.649 2.005", "O -1.311 1.289 -0.945", "Si -2.661 0.927 -1.846", "O 2.456 -1.456 2.058", "P 2.151 -1.668 0.573", "O 3.070 -2.824 0.117", "O 0.655 -2.049 0.398", "O 2.457 -0.364 -0.206", "O 0.934 0.259 -2.150", "O 0.047 -2.325 -2.088", "O 1.481 0.591 3.096", "O 2.349 -3.875 -2.070", "H -3.346 2.482 1.084", "H -2.511 3.872 0.333", "H -2.216 3.469 2.047", "H 0.646 3.583 -0.266", "H 1.455 2.068 0.233", "H 0.895 3.232 1.466", "H -2.198 -1.388 0.783", "H -1.030 -1.500 2.921", "H -3.045 -0.177 2.688", "H -3.728 0.407 -0.959", "H -3.137 2.146 -2.539", "H -2.264 -0.100 -2.833", "H 2.052 -0.592 2.523", "H 2.824 -3.266 -0.798", "H -0.863 -2.507 -2.371", "H 0.164 0.751 -1.781", "H 1.325 0.822 -2.837", "H 1.857 -0.100 -1.002", "H 0.261 -1.409 -2.381", "H 0.325 -2.189 -0.561", "H 1.267 0.464 4.035", "H 0.618 0.705 2.637", "H 1.503 -3.405 -2.257", "H 2.937 -3.663 -2.813"], "saddle 1": ["C -1.338 0.111 0.502", "Si -0.008 -0.537 -0.616", "C 1.288 0.557 -1.367", "O 0.308 -2.148 -0.528", "Si 1.201 -3.273 0.271", "O -1.064 -0.765 -2.068", "Si -1.499 -2.248 -2.754", "O 0.784 0.395 3.496", "P 1.801 0.409 2.305", "O 3.229 0.001 2.854", "O 1.449 -0.536 1.215", "O 1.957 1.906 1.904", "O -1.959 1.312 -2.945", "O -0.090 3.250 1.171", "O -0.682 3.244 -1.576", "O -0.808 -1.633 3.641", "H -2.026 -0.718 0.737", "H -0.978 0.540 1.443", "H -1.918 0.879 -0.032", "H 2.224 -0.010 -1.480", "H 1.496 1.424 -0.725", "H 0.978 0.917 -2.359", "H 0.917 -4.566 -0.400", "H 0.797 -3.386 1.692", "H 2.652 -2.995 0.172", "H -2.416 -1.882 -3.856", "H -0.306 -2.934 -3.289", "H -2.200 -3.082 -1.758", "H 0.180 -0.426 3.555", "H 3.565 0.530 3.599", "H 0.203 3.283 -1.975", "H -1.511 2.065 -2.463", "H -1.733 1.416 -3.884", "H -1.491 0.205 -2.513", "H -0.307 3.194 0.211", "H -0.881 2.925 1.629", "H -0.356 -2.450 3.370", "H -1.070 4.117 -1.752", "H 1.114 2.412 1.595", "H -1.502 -1.505 2.973"], "intermediate 1": ["C -1.343 0.160 0.461", "Si 0.186 -0.488 -0.382", "C 1.315 0.569 -1.414", "O 0.363 -2.135 -0.471", "Si 1.200 -3.333 0.280", "O -1.008 -0.821 -2.050", "Si -1.422 -2.332 -2.641", "O 0.718 0.369 3.425", "P 1.708 0.463 2.237", "O 3.130 -0.054 2.665", "O 1.304 -0.438 1.095", "O 1.869 1.949 1.873", "O -2.027 1.404 -2.895", "O -0.099 3.337 1.247", "O -0.591 3.328 -1.462", "O -0.824 -1.646 3.563", "H -2.018 -0.688 0.662", "H -1.133 0.661 1.415", "H -1.881 0.863 -0.190", "H 2.226 -0.011 -1.637", "H 1.625 1.460 -0.848", "H 0.868 0.889 -2.364", "H 0.879 -4.591 -0.434", "H 0.791 -3.466 1.700", "H 2.661 -3.091 0.212", "H -2.360 -2.079 -3.762", "H -0.229 -3.039 -3.151", "H -2.105 -3.133 -1.603", "H 0.116 -0.471 3.481", "H 3.536 0.392 3.429", "H 0.290 3.297 -1.870", "H -1.539 2.112 -2.410", "H -1.866 1.579 -3.835", "H -1.424 0.019 -2.441", "H -0.289 3.300 0.275", "H -0.899 2.997 1.680", "H -0.341 -2.474 3.398", "H -0.930 4.212 -1.679", "H 1.011 2.519 1.607", "H -1.468 -1.586 2.838"], "saddle 2": ["C -1.311 0.141 0.428", "Si 0.271 -0.482 -0.325", "C 1.360 0.565 -1.402", "O 0.421 -2.121 -0.457", "Si 1.228 -3.367 0.249", "O -0.988 -0.834 -2.131", "Si -1.521 -2.337 -2.605", "O 0.700 0.367 3.452", "P 1.702 0.509 2.282", "O 3.135 0.037 2.719", "O 1.343 -0.412 1.133", "O 1.810 1.994 1.911", "O -2.024 1.445 -2.909", "O -0.171 3.322 1.258", "O -0.546 3.338 -1.457", "O -0.795 -1.677 3.528", "H -2.009 -0.703 0.545", "H -1.159 0.598 1.415", "H -1.791 0.881 -0.227", "H 2.277 -0.004 -1.628", "H 1.663 1.471 -0.856", "H 0.891 0.859 -2.349", "H 0.868 -4.596 -0.496", "H 0.827 -3.524 1.669", "H 2.694 -3.157 0.177", "H -2.495 -2.128 -3.705", "H -0.390 -3.150 -3.102", "H -2.196 -3.036 -1.488", "H 0.114 -0.489 3.484", "H 3.532 0.511 3.471", "H 0.344 3.280 -1.843", "H -1.518 2.134 -2.418", "H -1.888 1.648 -3.847", "H -1.412 0.005 -2.491", "H -0.319 3.297 0.277", "H -0.974 2.943 1.653", "H -0.300 -2.491 3.334", "H -0.857 4.228 -1.689", "H 0.931 2.544 1.631", "H -1.447 -1.607 2.811"], "the products' complex": ["C -2.560 -0.287 2.918", "Si -0.957 -0.200 2.003", "C 0.485 -0.948 2.867", "O -0.633 1.342 1.559", "Si -1.261 2.778 1.057", "O 2.092 0.641 -0.178", "Si 2.706 1.823 0.806", "O -1.905 0.365 -1.343", "P -1.982 -1.073 -0.746", "O -3.506 -1.272 -0.387", "O -1.566 -2.177 -1.649", "O -1.149 -1.087 0.571", "O 0.391 1.139 -2.197", "O 1.349 -0.634 -4.037", "O 2.265 -2.036 -0.267", "O 0.875 -2.569 -2.306", "H -2.820 -1.333 3.148", "H -2.489 0.269 3.867", "H -3.379 0.150 2.324", "H 0.671 -0.422 3.818", "H 0.286 -2.008 3.091", "H 1.394 -0.883 2.252", "H -0.748 3.104 -0.291", "H -0.844 3.833 2.011", "H -2.742 2.702 1.023", "H 2.759 1.297 2.188", "H 4.084 2.177 0.377", "H 1.863 3.040 0.746", "H -0.105 -2.431 -2.046", "H -3.933 -0.561 0.124", "H -0.995 0.674 -1.693", "H 0.722 0.581 -2.945", "H 0.383 2.056 -2.516", "H 1.468 0.883 -0.911", "H 2.283 -0.513 -4.277", "H 0.876 -0.730 -4.881", "H 1.857 -2.408 0.530", "H 2.222 -1.049 -0.154", "H 1.449 -2.363 -1.457", "H 1.091 -1.869 -2.997"], "saddle 3": ["C -1.460 -0.596 -1.686", "Si -0.451 -1.196 -0.262", "C -1.182 -1.248 1.432", "O 1.195 -1.128 -0.413", "Si 2.271 -0.137 -1.210", "O -0.465 -2.973 -0.620", "Si 0.892 -3.933 -1.026", "O -0.945 2.752 1.972", "P 0.308 2.032 1.357", "O 0.895 1.288 2.594", "O 1.378 3.144 1.015", "O -0.009 1.183 0.176", "O -1.911 4.492 0.304", "O -2.657 -4.119 -0.516", "O 0.558 4.682 -0.992", "O 2.219 -0.914 2.325", "H -0.928 -0.782 -2.633", "H -2.401 -1.170 -1.713", "H -1.699 0.472 -1.614", "H -1.635 -0.290 1.717", "H -0.418 -1.515 2.177", "H -1.963 -2.024 1.456", "H 3.290 -1.035 -1.803", "H 1.593 0.618 -2.284", "H 2.930 0.773 -0.252", "H 0.313 -5.271 -1.257", "H 1.833 -3.944 0.108", "H 1.505 -3.396 -2.254", "H -1.373 3.443 1.357", "H 1.441 0.440 2.442", "H 1.139 3.721 0.230", "H -2.159 5.336 0.714", "H -3.089 -3.952 0.339", "H -1.104 4.685 -0.226", "H -1.418 -3.462 -0.572", "H -3.265 -3.765 -1.187", "H 0.611 4.284 -1.876", "H 0.987 5.550 -1.073", "H 3.181 -0.786 2.311", "H 1.994 -1.260 1.440"]}, "run_times": ["search by a learned potential (OrbMol-v2) plus a model of solvation (40 atoms): 1,175 s on 32 vCPUs (AMD EPYC).", "convergence of saddles, with the descents to their ends, by B3LYP-D4 in C-PCM water, in PySCF, 6 runs (40 atoms): 696 to 4,616 s each on 16 vCPUs (AMD EPYC, Intel Xeon).", "relaxation of the lowest candidates by B3LYP-D4 in C-PCM water, in PySCF, 6 runs (40 atoms): 131 to 8,180 s each on 16 vCPUs (AMD EPYC, Intel Xeon).", "vibrations by B3LYP-D4 in C-PCM water, in PySCF, 14 runs (40 atoms): 929 to 2,323 s each on 32 vCPUs (AMD EPYC, Intel Xeon).", "def2-TZVPD single points in PySCF, in four functionals in SMD water, and in ωB97M-V also in C-PCM and a vacuum, 10 runs (40 atoms): 749 to 1,300 s each on 16 vCPUs (AMD EPYC, Intel Xeon).", "search by a learned potential (OrbMol-v2) plus a model of solvation, 4 runs (19 to 21 atoms): 218 to 1,065 s each on 16 vCPUs (AMD EPYC, Intel Xeon).", "relaxation of the lowest candidates by B3LYP-D4 in C-PCM water, in PySCF, 4 runs (19 to 21 atoms): 169 to 338 s each on 8 vCPUs (AMD EPYC, Intel Xeon).", "vibrations by B3LYP-D4 in C-PCM water, in PySCF, 4 runs (19 to 21 atoms): 232 to 410 s each on 16 vCPUs (AMD EPYC, Intel Xeon).", "def2-TZVPD single points in PySCF, in four functionals in SMD water, and in ωB97M-V also in C-PCM and a vacuum, 6 runs (6 to 21 atoms): 39 to 728 s each on 4 vCPUs (AMD EPYC, Intel Xeon).", "search by a learned potential (OrbMol-v2) plus a model of solvation, 2 runs (6 to 8 atoms): 18 to 161 s each on 4 vCPUs (AMD EPYC).", "relaxation of the lowest candidates by B3LYP-D4 in C-PCM water, in PySCF, 2 runs (6 to 8 atoms): 17 to 66 s each on 4 vCPUs (AMD EPYC).", "vibrations by B3LYP-D4 in C-PCM water, in PySCF, 2 runs (6 to 8 atoms): 21 to 79 s each on 4 vCPUs (AMD EPYC)."]}